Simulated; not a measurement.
{"formula": "Nb2Se9", "space_group": "P-1", "property": "point defect", "of": {"defect": "P on Se's site", "site": ["Se", "2i", 0.0759, 0.8405, 0.1747]}, "method": {"name": "HSE06 supercell at one k-point, with the atoms held where r²SCAN+rVV10 left them after a search in PBEsol, and corrected for its size", "program": "VASP 6.6.1, with our DFT code for the band gap and the permittivities, and pydefect 0.10.1 for the correction", "known_error": "Only two deep acceptors' levels were checked, which were 0.06 and 0.13 eV deeper than measured."}, "notes": ["Only the nearest neighbours are listed, so longer bonds may be left out."], "caution": "Some of these results are doubtful; see the notes after them.", "structure": {"cell": {"a": 8.213, "b": 8.351, "c": 8.464, "alpha": 98.83, "beta": 94.66, "gamma": 91.96}, "sites": [["Nb", "2i", 0.0838, 0.1375, 0.1023], ["Nb", "2i", 0.4109, 0.4022, 0.3626], ["Se", "2i", 0.0515, 0.5936, 0.7793], ["Se", "2i", 0.0759, 0.8405, 0.1747], ["Se", "2i", 0.1089, 0.2878, 0.4146], ["Se", "2i", 0.1666, 0.0258, 0.8104], ["Se", "2i", 0.2303, 0.4265, 0.0884], ["Se", "2i", 0.311, 0.6824, 0.5046], ["Se", "2i", 0.4046, 0.0954, 0.1913], ["Se", "2i", 0.4646, 0.3039, 0.6445], ["Se", "2i", 0.4734, 0.6889, 0.917]], "relaxed_in": "r²SCAN+rVV10", "starting_structure": "a calculated one from the Materials Project"}, "values": {"host_band_gap_eV": 1.48, "stable_charges": [1, 0, -1], "transition_levels": [{"charges": "+1/0", "above_valence_band_eV": 0.04, "below_conduction_band_eV": 1.44}, {"charges": "0/-1", "above_valence_band_eV": 0.9, "below_conduction_band_eV": 0.58}]}, "ground_state": {"method": "r²SCAN+rVV10", "program": "our DFT code", "energy_above_hull_meV_per_atom": 0, "magnetic_order": "none"}, "notes_on_the_results": {"notes": ["Charges from +1 to −1 were calculated, in a supercell of 66 atoms whose images lie 11.9 Å apart. There, at one mean-value k-point, away from Γ, VASP relaxed eight defect structures with PBEsol, and then, with r²SCAN+rVV10, the best at each charge that the defect held. A relaxation stops, often at its first step in the second functional, once it is predicted to gain under 4 meV more in the first or 8 meV in the second, and that gain is counted. One that runs out of steps may have up to 50 meV left. The size correction (after Kumagai and Oba) uses a static permittivity of 7 to 22 by axis. Of three sites it is on the one that is lowest at a charge of −1, by 0.03 and 0.14 eV in PBEsol. Its other charges were started only there, and on another site its levels may differ. Of the nine sites that Se has, only three were calculated.", "VASP then ran HSE06 on three of the defect's structures and on the perfect cell, with the atoms held. Those are the states that were stable in r²SCAN or might become so, and the hybrid hasn't tested any other charge. The valence-band top is the perfect cell's highest level, moved by r²SCAN's step from its k-point to the true top, and the gap of 1.5 eV is HSE06's by our DFT code.", "As the Fermi level rises through the gap, the defect's charge goes from +1 to 0, then −1. (+1/0) lies 0.04 eV above the valence-band top and 1.44 eV below the conduction-band bottom. (0/−1) lies 0.90 eV above the valence-band top and 0.58 eV below the conduction-band bottom.", "Counting from the valence-band top, the study from r²SCAN+rVV10's energies, in the same gap, has (+1/0) at 0.15 eV; (0/−1) at 0.83 eV.", "At a charge of −1, it has 1 Se at 2.23 Å and 2 Nb at 2.52 to 2.57 Å, where Se had 1 Se at 2.32 Å and 2 Nb at 2.64 Å. At a charge of 0, with one unpaired electron and 89% of the atoms' spin on two Nb, it has 1 Se at 2.24 Å and 2 Nb at 2.50 to 2.57 Å, where Se had 1 Se at 2.32 Å and 2 Nb at 2.64 Å. At a charge of +1, it has 1 Se at 2.25 Å and 2 Nb at 2.48 to 2.60 Å, where Se had 1 Se at 2.32 Å and 2 Nb at 2.64 Å.", "The level (+1/0) lies so near the valence-band top that the charge +1 may not be stable.", "The remaining notes are on the crystal's structure and ground state.", "At its size, the gap in r²SCAN+rVV10 is typically 20 to 40% too narrow, by our tests, and can be under half the real one."]}, "run_times": {"this_property": ["Our DFT code, r²SCAN single point, 2 runs (22 atoms): 9 s (3×3×3 k-mesh) and 18 s (80 k-points) on 16 vCPUs (AMD EPYC).", "Our DFT code, r²SCAN single point with band energies, 4 runs (22 atoms): from 10 s (36 k-points, bands at 4 k-points) to 52 s (48 k-points, bands at 151 k-points) on 16 vCPUs (AMD EPYC), summing to 1.9 min.", "Our DFT code, HSE06 single point with band energies (22 atoms, 24 k-points, bands at 3 k-points): 6.0 min on 32 vCPUs (AMD EPYC).", "Our DFT code, r²SCAN DFPT Γ-point phonons, permittivity and Born charges with their ground state (22 atoms, 48 k-points, further k-points of its own for the field's response): 6.9 min on 16 vCPUs (AMD EPYC).", "pydefect, finite-size charge corrections, 10 runs: 2 to 3 s each on 4 vCPUs (AMD EPYC), summing to 24 s.", "Its runs, timed or not, include those on the perfect crystal, and the semilocal search for the defect's structures."]}}